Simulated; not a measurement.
{"formula": "KRu2O6", "space_group": "P-31m", "property": "relaxed structure and formation energy", "method": {"name": "r²SCAN", "program": "dft", "known_error": "On oxides and halides in our tests, it missed measured formation enthalpies by 0.07 eV per atom and volumes by 1% on average. Its competing phases and elements may have used any of our builds. Put on one zero, their energies agreed within 0.13 meV per atom in nine of ten, but about one magnetic run in fifty ended in another state."}, "notes": ["A learned potential took the relaxation's first steps, and DFT finished it. No distortion of lower symmetry was looked for, except any that an order of spins or orbitals brings, so the crystal may be unstable against one.", "The hull is built from a list of measured and predicted phases of these elements, in the same method. Most of those were relaxed by a learned potential and then loosely by DFT, which in a few left the potential's cell as it was.", "In our tests the cohesive energies of 22 transition metals missed by 0.4 eV per atom on average, and a compound carries its elements' errors in proportion.", "The states at the Fermi level are averaged over about 0.1 eV.", "The formation energy is relative to bcc K, hcp Ru and O₂ molecules.", "Without a U, r²SCAN can turn an insulating oxide or halide with moments into a metal.", "The calculation leaves out spin–orbit coupling, which is strong on Ru, and can change or remove the moments, and with them the order and any gap.", "r²SCAN can give a metal moments that are too large, or that the real one lacks, and can choose the wrong order."], "caution": "Some of these results are doubtful; see the notes after them.", "values": {"formation_energy_eV_per_atom": -1.19, "energy_above_hull_meV_per_atom": 36, "cohesive_energy_eV_per_atom": 4.58, "band_gap_eV": 0.0, "states_at_fermi_level_per_eV_per_atom": 0.19, "unenhanced_sommerfeld_coefficient_mJ_per_K2_per_mol_of_atoms": 0.45, "density_g_per_cm3": 4.12, "volume_Å3_per_atom": 15.09, "magnetic_order": "antiferromagnetic", "kind_of_order_is_decided_in_this_method": true, "net_moment_μB_per_formula_unit": 0.0, "dimensions_of_bonding": 3, "is_polar": false, "nearest_neighbours_Å": {"Ru–O": 1.92, "K–O": 2.75}, "neighbours": {"K": "6 O at 2.75 Å [KO₆ octahedron, angles 79 to 101°]", "Ru": "6 O at 1.92 Å [RuO₆ octahedron, angles 77 to 99°]", "O": "2 Ru at 1.92 Å (103° apart) and 1 K at 2.75 Å"}, "shortest_distances_of_other_pairs_Å": {"Ru–Ru": 3.0}, "lowest_mixture_of_other_formulas": [{"formula": "K2Ru7O18", "space_group": "P-1", "share_of_atoms": 0.6, "formation_energy_eV_per_atom": -1.226, "structure_is_by_analogy": true}, {"formula": "KRuO4", "space_group": "I4_1/a", "share_of_atoms": 0.4, "formation_energy_eV_per_atom": -1.226, "structure_is_from": "the Materials Project"}], "energy_above_that_mixture_meV_per_atom": 36}, "structure": {"cell": {"a": 5.197, "c": 5.807}, "sites": [["K", "1a", 0, 0, 0], ["Ru", "2d", "1/3", "2/3", 0.5], ["O", "6k", 0.3907, 0, 0.3195]], "relaxed_in": "r²SCAN", "before_relaxation": {"source": "a calculated one from the Alexandria database", "space_group": "P-31m", "cell": {"a": 5.317, "c": 5.812}, "sites": [["K", "1a", 0, 0, 0], ["Ru", "2d", "1/3", "2/3", 0.5], ["O", "6k", 0.3935, 0, 0.3214]]}}, "notes_on_the_results": {"notes": ["Through its 6 O, Ru shares edges with 3 Ru. That count leaves out K.", "Another structure of this formula, one built by analogy with a form of KOs₂O₆, in space group P-1, lies 9 meV per atom below the crystal. That structure has a formation energy of −1.200 eV per atom and 12.4 Å³ per atom, and is listed with 18 atoms in its primitive cell. On its own mesh of k-points, that structure's gap is zero in r²SCAN (a full calculation may find another magnetic order, and a gap that differs by about 1 eV).", "In its magnetic order, a distortion strains the crystal by up to 0.9% and shifts atoms by up to 0.06 Å, which is averaged out in the structure that is given.", "It has no gap, as the valence and conduction bands overlap, by at least 0.28 eV."]}, "run_times": {"relaxation_and_ground_state": ["The learned potential PET-MAD, first guess at the structure, which DFT may not use (9 atoms): 12 s on 4 vCPUs (AMD EPYC).", "r²SCAN single point, 8 runs: from 5 s (9 atoms, 150 k-points, light settings) to 17 s (18 atoms, 75 k-points, spin-polarised, light settings) on 4 vCPUs (Intel Xeon), summing to 93 s.", "r²SCAN single point, 7 runs (spin-polarised): from 7 s (18 atoms, 96 k-points, light settings) to 34 s (18 atoms, 360 k-points) on 16 vCPUs, summing to 97 s.", "r²SCAN relaxation, 4 runs: from 7 s (9 atoms, 7×7×7 k-mesh, 7 steps) to 20 s (18 atoms, 147 k-points, spin-polarised, 8 steps) on 16 vCPUs, summing to 54 s.", "r²SCAN single point with band energies, 3 runs (18 atoms, 360 k-points, spin-polarised): from 17 s (bands at 9 k-points) to 59 s (bands at 242 k-points) on 16 vCPUs, summing to 1.8 min.", "Together these used 76 vCPU-minutes."]}}